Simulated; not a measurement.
{"formula": "P2Se", "space_group": "P2_1/m", "property": "electric field gradients and quadrupole couplings", "method": {"name": "r²SCAN+rVV10", "program": "dft", "known_error": "In our tests on 74 crystals, 83 quadrupole couplings of various elements lay typically 10% from the measured ones, and within 25% four times in five, though small ones can be far off."}, "notes": ["The gradients are for atoms at rest. Vzz is the tensor's principal value of largest size. A site's number counts its element's sites in the structure's order."], "caution": "The crystal's structure or ground state is in some doubt; see the notes after the results.", "values": {"sites": {"P1": {"Vzz_1e21_V_per_m2": -7.04, "asymmetry": 0.04, "Vzz_axis": "at 68° to its shortest bond (to P)"}, "P2": {"Vzz_1e21_V_per_m2": -5.67, "asymmetry": 0.37, "Vzz_axis": "at 28° to its shortest bond (to P)"}, "Se": {"Vzz_1e21_V_per_m2": -48.5, "asymmetry": 0.28}}}, "structure": {"cell": {"a": 5.28, "b": 3.391, "c": 7.475, "beta": 107.5}, "sites": [["P", "2e", 0.0317, 0.25, 0.1048], ["P", "2e", 0.6186, 0.25, 0.133], ["Se", "2e", 0.311, 0.25, 0.6459]], "relaxed_in": "r²SCAN+rVV10", "starting_structure": "a calculated one from the Alexandria database"}, "ground_state": {"method": "r²SCAN+rVV10", "program": "dft", "energy_above_hull_meV_per_atom": 38, "magnetic_order": "none"}, "notes_on_the_results": {"notes": ["By Löwdin's projections, P1's p orbital along the axis of Vzz holds 1.30 electrons, and the two across it 0.98 each on average; P2's p orbital along the axis of Vzz holds 1.15 electrons, and the two across it 0.98 each on average. These counts move charge from anions to cations, so they compare only between sites with like neighbours, and to about 0.03 electron. In our tests such counts followed large changes of a gradient, but not always those of about 10%.", "The remaining notes are on the crystal's structure and ground state.", "In r²SCAN+rVV10, a gap as narrow as this crystal's is often half the real one, or less."]}, "run_times": {"this_property": ["r²SCAN+rVV10 single point with electric field gradients (6 atoms, 288 k-points): 9 s on 4 vCPUs (AMD EPYC).", "r²SCAN+rVV10 single point (6 atoms, 288 k-points): 15 s on 4 vCPUs (AMD EPYC).", "Together these used 96 vCPU-seconds."]}}